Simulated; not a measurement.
{"series": "X• + H₂ → X–H + H (X is the site's own atom), at the dangling bond that H166 leaves in a stack of Si₃N₄ on the polar faces of Al₀.₂₅Ga₀.₇₅N, and in stacks of the same bonding, by the channel's share of Al", "what_changes": "the channel's share of Al", "about": "These values are gathered from the members' own records, and the series may have further members that aren't given here. A pair of members is compared in the methods that have both. The methods disagree on it if two put it in opposite orders, each by more than any stated margin, and it's otherwise too close to tell if one is within that margin. Signs are counted likewise. A percentage is null where the mean size is within the margin. Agreement between methods doesn't show that they're right.", "quantities": [{"quantity": "the barrier from the start, in eV", "methods_and_checks": ["Plane-wave PAW DFT, with waves that fade out about a cutoff of 510 eV and end at 561, the one k-point (¼, ¼, ¼) and 0.01 eV of Gaussian smearing. A learned potential proposed each route, and r²SCAN and HSE06 each relaxed its ends and its elastic band, unless a member's note says otherwise. The other hybrids are single points on HSE06's path, and the other functionals on r²SCAN's. Each member has its own lowest route, so the partner atoms can differ, as well as what the series changes. A route has a start and an end. Each is this route's own local minimum, with the reactants or the products side by side, and their lowest form can lie well under it. A site alone was relaxed once from the clean stack's structure, with no search for lower forms. Against 10 measured activation energies of H₂'s reaction with dangling bonds and of the H's loss, with zero-point terms, HSE06 was 0.35 eV off on average (16% of their size). That missed our marks, but beat predicting no change between like cases. The others' mean misses were: HISS 0.36 eV (17%), r²SCAN 0.39 eV (18%). At the Si and Ge of a channel, its barriers counted from H₂ in the gas were on average 0.33 eV too low (21%), and its energies to free an H atom 0.48 eV too high (18%). Some of the measured barriers count from H₂ dissolved in the oxide, which could move that first error by 0.1 eV (6%) either way. Those are all in Si, SiGe, SiC or SiO₂, and no other material's, passivant's or step's energy was checked."], "members": [{"member": "0%: a dangling bond on Si, backed by three N, with GaN", "HSE06": 0.45, "HISS": 0.44, "LC-ωPBE": 0.44, "r²SCAN": 0.4, "r²SCAN+rVV10": 0.39, "RPBE": 0.53}, {"member": "25%: a dangling bond on Si, backed by three N, with Al₀.₂₅Ga₀.₇₅N", "HSE06": 0.45, "HISS": 0.44, "LC-ωPBE": 0.44, "r²SCAN": 0.4, "r²SCAN+rVV10": 0.4, "RPBE": 0.53}], "agreement": {"margin": 0.05, "all methods": {"on_each_member's_sign": {"agree": 2, "disagree": 0}, "on_each_pair's_order": {"agree": 0, "disagree": 0, "too_close_to_tell": 1}}, "HISS against HSE06": {"on_each_member's_sign": {"agree": 2, "disagree": 0}, "on_each_pair's_order": {"agree": 0, "disagree": 0, "too_close_to_tell": 1}, "mean_difference": -0.01, "mean_absolute_difference_as_percent_of_the_mean_size": 2.2, "mean_absolute_difference_in_changes_between_members_as_percent_of_their_mean_size": null}, "LC-ωPBE against HSE06": {"on_each_member's_sign": {"agree": 2, "disagree": 0}, "on_each_pair's_order": {"agree": 0, "disagree": 0, "too_close_to_tell": 1}, "mean_difference": -0.01, "mean_absolute_difference_as_percent_of_the_mean_size": 2.2, "mean_absolute_difference_in_changes_between_members_as_percent_of_their_mean_size": null}, "r²SCAN against HSE06": {"on_each_member's_sign": {"agree": 2, "disagree": 0}, "on_each_pair's_order": {"agree": 0, "disagree": 0, "too_close_to_tell": 1}, "mean_difference": -0.05, "mean_absolute_difference_as_percent_of_the_mean_size": 11.1, "mean_absolute_difference_in_changes_between_members_as_percent_of_their_mean_size": null}, "r²SCAN+rVV10 against HSE06": {"on_each_member's_sign": {"agree": 2, "disagree": 0}, "on_each_pair's_order": {"agree": 0, "disagree": 0, "too_close_to_tell": 1}, "mean_difference": -0.055, "mean_absolute_difference_as_percent_of_the_mean_size": 12.2, "mean_absolute_difference_in_changes_between_members_as_percent_of_their_mean_size": null}, "RPBE against HSE06": {"on_each_member's_sign": {"agree": 2, "disagree": 0}, "on_each_pair's_order": {"agree": 0, "disagree": 0, "too_close_to_tell": 1}, "mean_difference": 0.08, "mean_absolute_difference_as_percent_of_the_mean_size": 17.8, "mean_absolute_difference_in_changes_between_members_as_percent_of_their_mean_size": null}}}, {"quantity": "the reverse barrier, in eV", "methods_and_checks": ["Plane-wave PAW DFT, with waves that fade out about a cutoff of 510 eV and end at 561, the one k-point (¼, ¼, ¼) and 0.01 eV of Gaussian smearing. A learned potential proposed each route, and r²SCAN and HSE06 each relaxed its ends and its elastic band, unless a member's note says otherwise. The other hybrids are single points on HSE06's path, and the other functionals on r²SCAN's. Each member has its own lowest route, so the partner atoms can differ, as well as what the series changes. A route has a start and an end. Each is this route's own local minimum, with the reactants or the products side by side, and their lowest form can lie well under it. A site alone was relaxed once from the clean stack's structure, with no search for lower forms. Against 10 measured activation energies of H₂'s reaction with dangling bonds and of the H's loss, with zero-point terms, HSE06 was 0.35 eV off on average (16% of their size). That missed our marks, but beat predicting no change between like cases. The others' mean misses were: HISS 0.36 eV (17%), r²SCAN 0.39 eV (18%). At the Si and Ge of a channel, its barriers counted from H₂ in the gas were on average 0.33 eV too low (21%), and its energies to free an H atom 0.48 eV too high (18%). Some of the measured barriers count from H₂ dissolved in the oxide, which could move that first error by 0.1 eV (6%) either way. Those are all in Si, SiGe, SiC or SiO₂, and no other material's, passivant's or step's energy was checked."], "members": [{"member": "0%: a dangling bond on Si, backed by three N, with GaN", "HSE06": 0.13, "HISS": 0.2, "LC-ωPBE": 0.24, "r²SCAN": 0.12, "r²SCAN+rVV10": 0.12, "RPBE": 0.05}, {"member": "25%: a dangling bond on Si, backed by three N, with Al₀.₂₅Ga₀.₇₅N", "HSE06": 0.13, "HISS": 0.2, "LC-ωPBE": 0.24, "r²SCAN": 0.12, "r²SCAN+rVV10": 0.12, "RPBE": 0.05}], "agreement": {"margin": 0.05, "all methods": {"on_each_member's_sign": {"agree": 0, "disagree": 0, "too_close_to_tell": 2}, "on_each_pair's_order": {"agree": 0, "disagree": 0, "too_close_to_tell": 1}}, "HISS against HSE06": {"on_each_member's_sign": {"agree": 2, "disagree": 0}, "on_each_pair's_order": {"agree": 0, "disagree": 0, "too_close_to_tell": 1}, "mean_difference": 0.07, "mean_absolute_difference_as_percent_of_the_mean_size": 53.8, "mean_absolute_difference_in_changes_between_members_as_percent_of_their_mean_size": null}, "LC-ωPBE against HSE06": {"on_each_member's_sign": {"agree": 2, "disagree": 0}, "on_each_pair's_order": {"agree": 0, "disagree": 0, "too_close_to_tell": 1}, "mean_difference": 0.11, "mean_absolute_difference_as_percent_of_the_mean_size": 84.6, "mean_absolute_difference_in_changes_between_members_as_percent_of_their_mean_size": null}, "r²SCAN against HSE06": {"on_each_member's_sign": {"agree": 2, "disagree": 0}, "on_each_pair's_order": {"agree": 0, "disagree": 0, "too_close_to_tell": 1}, "mean_difference": -0.01, "mean_absolute_difference_as_percent_of_the_mean_size": 7.7, "mean_absolute_difference_in_changes_between_members_as_percent_of_their_mean_size": null}, "r²SCAN+rVV10 against HSE06": {"on_each_member's_sign": {"agree": 2, "disagree": 0}, "on_each_pair's_order": {"agree": 0, "disagree": 0, "too_close_to_tell": 1}, "mean_difference": -0.01, "mean_absolute_difference_as_percent_of_the_mean_size": 7.7, "mean_absolute_difference_in_changes_between_members_as_percent_of_their_mean_size": null}, "RPBE against HSE06": {"on_each_member's_sign": {"agree": 0, "disagree": 0, "too_close_to_tell": 2}, "on_each_pair's_order": {"agree": 0, "disagree": 0, "too_close_to_tell": 1}, "mean_difference": -0.08, "mean_absolute_difference_as_percent_of_the_mean_size": 61.5, "mean_absolute_difference_in_changes_between_members_as_percent_of_their_mean_size": null}}}, {"quantity": "the reaction energy, in eV", "methods_and_checks": ["Plane-wave PAW DFT, with waves that fade out about a cutoff of 510 eV and end at 561, the one k-point (¼, ¼, ¼) and 0.01 eV of Gaussian smearing. A learned potential proposed each route, and r²SCAN and HSE06 each relaxed its ends and its elastic band, unless a member's note says otherwise. The other hybrids are single points on HSE06's path, and the other functionals on r²SCAN's. Each member has its own lowest route, so the partner atoms can differ, as well as what the series changes. A route has a start and an end. Each is this route's own local minimum, with the reactants or the products side by side, and their lowest form can lie well under it. A site alone was relaxed once from the clean stack's structure, with no search for lower forms. Against 10 measured activation energies of H₂'s reaction with dangling bonds and of the H's loss, with zero-point terms, HSE06 was 0.35 eV off on average (16% of their size). That missed our marks, but beat predicting no change between like cases. The others' mean misses were: HISS 0.36 eV (17%), r²SCAN 0.39 eV (18%). At the Si and Ge of a channel, its barriers counted from H₂ in the gas were on average 0.33 eV too low (21%), and its energies to free an H atom 0.48 eV too high (18%). Some of the measured barriers count from H₂ dissolved in the oxide, which could move that first error by 0.1 eV (6%) either way. Those are all in Si, SiGe, SiC or SiO₂, and no other material's, passivant's or step's energy was checked."], "members": [{"member": "0%: a dangling bond on Si, backed by three N, with GaN", "HSE06": 0.31, "HISS": 0.24, "LC-ωPBE": 0.2, "r²SCAN": 0.28, "r²SCAN+rVV10": 0.27, "RPBE": 0.48}, {"member": "25%: a dangling bond on Si, backed by three N, with Al₀.₂₅Ga₀.₇₅N", "HSE06": 0.32, "HISS": 0.24, "LC-ωPBE": 0.2, "r²SCAN": 0.29, "r²SCAN+rVV10": 0.27, "RPBE": 0.48}], "agreement": {"margin": 0.05, "all methods": {"on_each_member's_sign": {"agree": 2, "disagree": 0}, "on_each_pair's_order": {"agree": 0, "disagree": 0, "too_close_to_tell": 1}}, "HISS against HSE06": {"on_each_member's_sign": {"agree": 2, "disagree": 0}, "on_each_pair's_order": {"agree": 0, "disagree": 0, "too_close_to_tell": 1}, "mean_difference": -0.075, "mean_absolute_difference_as_percent_of_the_mean_size": 23.8, "mean_absolute_difference_in_changes_between_members_as_percent_of_their_mean_size": null}, "LC-ωPBE against HSE06": {"on_each_member's_sign": {"agree": 2, "disagree": 0}, "on_each_pair's_order": {"agree": 0, "disagree": 0, "too_close_to_tell": 1}, "mean_difference": -0.115, "mean_absolute_difference_as_percent_of_the_mean_size": 36.5, "mean_absolute_difference_in_changes_between_members_as_percent_of_their_mean_size": null}, "r²SCAN against HSE06": {"on_each_member's_sign": {"agree": 2, "disagree": 0}, "on_each_pair's_order": {"agree": 0, "disagree": 0, "too_close_to_tell": 1}, "mean_difference": -0.03, "mean_absolute_difference_as_percent_of_the_mean_size": 9.5, "mean_absolute_difference_in_changes_between_members_as_percent_of_their_mean_size": null}, "r²SCAN+rVV10 against HSE06": {"on_each_member's_sign": {"agree": 2, "disagree": 0}, "on_each_pair's_order": {"agree": 0, "disagree": 0, "too_close_to_tell": 1}, "mean_difference": -0.045, "mean_absolute_difference_as_percent_of_the_mean_size": 14.3, "mean_absolute_difference_in_changes_between_members_as_percent_of_their_mean_size": null}, "RPBE against HSE06": {"on_each_member's_sign": {"agree": 2, "disagree": 0}, "on_each_pair's_order": {"agree": 0, "disagree": 0, "too_close_to_tell": 1}, "mean_difference": 0.165, "mean_absolute_difference_as_percent_of_the_mean_size": 52.4, "mean_absolute_difference_in_changes_between_members_as_percent_of_their_mean_size": null}}}, {"quantity": "the top's height over the separated reactants, with the site neutral, any molecule in the gas and any carrier at the band edge of the material that each member names, in eV", "methods_and_checks": ["Plane-wave PAW DFT, with waves that fade out about a cutoff of 510 eV and end at 561, the one k-point (¼, ¼, ¼) and 0.01 eV of Gaussian smearing. A learned potential proposed each route, and r²SCAN and HSE06 each relaxed its ends and its elastic band, unless a member's note says otherwise. The other hybrids are single points on HSE06's path, and the other functionals on r²SCAN's. Each member has its own lowest route, so the partner atoms can differ, as well as what the series changes. A route has a start and an end. Each is this route's own local minimum, with the reactants or the products side by side, and their lowest form can lie well under it. A site alone was relaxed once from the clean stack's structure, with no search for lower forms. Against 10 measured activation energies of H₂'s reaction with dangling bonds and of the H's loss, with zero-point terms, HSE06 was 0.35 eV off on average (16% of their size). That missed our marks, but beat predicting no change between like cases. The others' mean misses were: HISS 0.36 eV (17%), r²SCAN 0.39 eV (18%). At the Si and Ge of a channel, its barriers counted from H₂ in the gas were on average 0.33 eV too low (21%), and its energies to free an H atom 0.48 eV too high (18%). Some of the measured barriers count from H₂ dissolved in the oxide, which could move that first error by 0.1 eV (6%) either way. Those are all in Si, SiGe, SiC or SiO₂, and no other material's, passivant's or step's energy was checked."], "members": [{"member": "0%: a dangling bond on Si, backed by three N, with GaN", "HSE06": 0.86, "HISS": 0.81, "LC-ωPBE": 0.85, "r²SCAN": 0.77, "r²SCAN+rVV10": 0.64, "RPBE": 1.22}, {"member": "25%: a dangling bond on Si, backed by three N, with Al₀.₂₅Ga₀.₇₅N", "HSE06": 0.86, "HISS": 0.81, "LC-ωPBE": 0.85, "r²SCAN": 0.76, "r²SCAN+rVV10": 0.64, "RPBE": 1.22}], "agreement": {"margin": 0.05, "all methods": {"on_each_member's_sign": {"agree": 2, "disagree": 0}, "on_each_pair's_order": {"agree": 0, "disagree": 0, "too_close_to_tell": 1}}, "HISS against HSE06": {"on_each_member's_sign": {"agree": 2, "disagree": 0}, "on_each_pair's_order": {"agree": 0, "disagree": 0, "too_close_to_tell": 1}, "mean_difference": -0.05, "mean_absolute_difference_as_percent_of_the_mean_size": 5.8, "mean_absolute_difference_in_changes_between_members_as_percent_of_their_mean_size": null}, "LC-ωPBE against HSE06": {"on_each_member's_sign": {"agree": 2, "disagree": 0}, "on_each_pair's_order": {"agree": 0, "disagree": 0, "too_close_to_tell": 1}, "mean_difference": -0.01, "mean_absolute_difference_as_percent_of_the_mean_size": 1.2, "mean_absolute_difference_in_changes_between_members_as_percent_of_their_mean_size": null}, "r²SCAN against HSE06": {"on_each_member's_sign": {"agree": 2, "disagree": 0}, "on_each_pair's_order": {"agree": 0, "disagree": 0, "too_close_to_tell": 1}, "mean_difference": -0.095, "mean_absolute_difference_as_percent_of_the_mean_size": 11.0, "mean_absolute_difference_in_changes_between_members_as_percent_of_their_mean_size": null}, "r²SCAN+rVV10 against HSE06": {"on_each_member's_sign": {"agree": 2, "disagree": 0}, "on_each_pair's_order": {"agree": 0, "disagree": 0, "too_close_to_tell": 1}, "mean_difference": -0.22, "mean_absolute_difference_as_percent_of_the_mean_size": 25.6, "mean_absolute_difference_in_changes_between_members_as_percent_of_their_mean_size": null}, "RPBE against HSE06": {"on_each_member's_sign": {"agree": 2, "disagree": 0}, "on_each_pair's_order": {"agree": 0, "disagree": 0, "too_close_to_tell": 1}, "mean_difference": 0.36, "mean_absolute_difference_as_percent_of_the_mean_size": 41.9, "mean_absolute_difference_in_changes_between_members_as_percent_of_their_mean_size": null}}}, {"quantity": "the reaction energy between the separated reactants and products, in eV", "methods_and_checks": ["Plane-wave PAW DFT, with waves that fade out about a cutoff of 510 eV and end at 561, the one k-point (¼, ¼, ¼) and 0.01 eV of Gaussian smearing. A learned potential proposed each route, and r²SCAN and HSE06 each relaxed its ends and its elastic band, unless a member's note says otherwise. The other hybrids are single points on HSE06's path, and the other functionals on r²SCAN's. Each member has its own lowest route, so the partner atoms can differ, as well as what the series changes. A route has a start and an end. Each is this route's own local minimum, with the reactants or the products side by side, and their lowest form can lie well under it. A site alone was relaxed once from the clean stack's structure, with no search for lower forms. Against 10 measured activation energies of H₂'s reaction with dangling bonds and of the H's loss, with zero-point terms, HSE06 was 0.35 eV off on average (16% of their size). That missed our marks, but beat predicting no change between like cases. The others' mean misses were: HISS 0.36 eV (17%), r²SCAN 0.39 eV (18%). At the Si and Ge of a channel, its barriers counted from H₂ in the gas were on average 0.33 eV too low (21%), and its energies to free an H atom 0.48 eV too high (18%). Some of the measured barriers count from H₂ dissolved in the oxide, which could move that first error by 0.1 eV (6%) either way. Those are all in Si, SiGe, SiC or SiO₂, and no other material's, passivant's or step's energy was checked."], "members": [{"member": "0%: a dangling bond on Si, backed by three N, with GaN", "HSE06": 0.53, "HISS": 0.43, "LC-ωPBE": 0.42, "r²SCAN": 0.65, "r²SCAN+rVV10": 0.61, "RPBE": 0.83}, {"member": "25%: a dangling bond on Si, backed by three N, with Al₀.₂₅Ga₀.₇₅N", "HSE06": 0.53, "HISS": 0.43, "LC-ωPBE": 0.42, "r²SCAN": 0.65, "r²SCAN+rVV10": 0.61, "RPBE": 0.83}], "agreement": {"margin": 0.05, "all methods": {"on_each_member's_sign": {"agree": 2, "disagree": 0}, "on_each_pair's_order": {"agree": 0, "disagree": 0, "too_close_to_tell": 1}}, "HISS against HSE06": {"on_each_member's_sign": {"agree": 2, "disagree": 0}, "on_each_pair's_order": {"agree": 0, "disagree": 0, "too_close_to_tell": 1}, "mean_difference": -0.1, "mean_absolute_difference_as_percent_of_the_mean_size": 18.9, "mean_absolute_difference_in_changes_between_members_as_percent_of_their_mean_size": null}, "LC-ωPBE against HSE06": {"on_each_member's_sign": {"agree": 2, "disagree": 0}, "on_each_pair's_order": {"agree": 0, "disagree": 0, "too_close_to_tell": 1}, "mean_difference": -0.11, "mean_absolute_difference_as_percent_of_the_mean_size": 20.8, "mean_absolute_difference_in_changes_between_members_as_percent_of_their_mean_size": null}, "r²SCAN against HSE06": {"on_each_member's_sign": {"agree": 2, "disagree": 0}, "on_each_pair's_order": {"agree": 0, "disagree": 0, "too_close_to_tell": 1}, "mean_difference": 0.12, "mean_absolute_difference_as_percent_of_the_mean_size": 22.6, "mean_absolute_difference_in_changes_between_members_as_percent_of_their_mean_size": null}, "r²SCAN+rVV10 against HSE06": {"on_each_member's_sign": {"agree": 2, "disagree": 0}, "on_each_pair's_order": {"agree": 0, "disagree": 0, "too_close_to_tell": 1}, "mean_difference": 0.08, "mean_absolute_difference_as_percent_of_the_mean_size": 15.1, "mean_absolute_difference_in_changes_between_members_as_percent_of_their_mean_size": null}, "RPBE against HSE06": {"on_each_member's_sign": {"agree": 2, "disagree": 0}, "on_each_pair's_order": {"agree": 0, "disagree": 0, "too_close_to_tell": 1}, "mean_difference": 0.3, "mean_absolute_difference_as_percent_of_the_mean_size": 56.6, "mean_absolute_difference_in_changes_between_members_as_percent_of_their_mean_size": null}}}]}